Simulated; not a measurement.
{"formula": "CaSn4Te5", "space_group": "Immm", "property": "Mössbauer parameters", "of": {"nucleus": "119Sn"}, "method": {"name": "r²SCAN+rVV10", "program": "dft", "known_error": "In our tests its isomer shifts missed 27 measured ones by 0.12 mm/s on average, and its splittings were typically a quarter off, and too large for tin(II)."}, "notes": ["The parameters are for atoms at rest. Velocities are for the γ ray of 23.87 keV. The splitting has the sign of eQVzz, for the excited level's tabulated quadrupole moment Q of −132 mb (Stone, IAEA, INDC(NDS)-0833, 2021). A site's number counts its element's sites in the structure's order.", "The isomer shift is against CaSnO₃ or SnO₂, from the density at the nucleus by a straight line that is fitted to the measured shifts of 27 sites. How well it ranks similar crystals hasn't been tested.", "Spin–orbit coupling is left out, which can move the gradients at and beside Sn and Te. In our tests it moved some heavy elements' by next to nothing, and Bi's in Bi₂Se₃ by over half.", "The remaining notes are on the crystal's structure and ground state.", "The ground state's two gaps alone don't show whether spin–orbit coupling has inverted the bands.", "With spin–orbit coupling a gap in r²SCAN+rVV10 is usually too narrow, unless the bands are inverted, so it needn't be nearer the real one than the gap without."], "caution": "The crystal's structure or ground state is in some doubt; see the notes after the results.", "values": {"sites": {"Sn1": {"isomer_shift_mm_per_s": 3.61, "quadrupole_splitting_mm_per_s": 0.24, "Vzz_1e21_V_per_m2": -2.87, "asymmetry": 0.31, "Vzz_axis": "along b (towards a neighbouring Te)"}, "Sn2": {"isomer_shift_mm_per_s": 3.54, "quadrupole_splitting_mm_per_s": 0.02, "Vzz_1e21_V_per_m2": -0.26, "asymmetry": 0.49, "Vzz_axis": "along b (towards a neighbouring Te)"}}, "mean_isomer_shift_mm_per_s": 3.57}, "structure": {"cell": {"a": 4.485, "b": 6.333, "c": 22.481}, "sites": [["Ca", "2a", 0, 0, 0], ["Sn", "4i", 0, 0, 0.2009], ["Sn", "4i", 0, 0, 0.3999], ["Te", "2d", 0.5, 0, 0.5], ["Te", "4j", 0.5, 0, 0.1003], ["Te", "4j", 0.5, 0, 0.3005]], "relaxed_in": "r²SCAN+rVV10", "starting_structure": "a calculated one from the Alexandria database"}, "ground_state": {"method": "r²SCAN+rVV10", "program": "dft", "energy_above_hull_meV_per_atom": 19, "magnetic_order": "none"}, "notes_on_the_results": {"notes": ["By Löwdin's projections, Sn1's valence shell holds 1.90 s and 1.91 p electrons, of which the p orbital along the axis of Vzz holds 0.66 electrons, and the two across it 0.62 each on average; Sn2's valence shell holds 1.88 s and 1.94 p electrons, of which the p orbital along the axis of Vzz holds 0.65 electrons, and the two across it 0.65 each on average. These counts move charge from anions to cations, so they compare only between sites with like neighbours, and to about 0.03 electron. In our tests an imbalance of under 0.2 electron followed the gradient poorly. In a few test crystals an s electron was worth about +3.6 mm/s of shift, and a p electron −0.4.", "The remaining notes are on the crystal's structure and ground state.", "In r²SCAN+rVV10, a gap as narrow as this crystal's is often half the real one, or less."]}, "run_times": {"this_property": ["r²SCAN+rVV10 single point with electric field gradients (10 atoms, 120 k-points): 25 s on 4 vCPUs (AMD EPYC).", "r²SCAN+rVV10 single point (10 atoms, 120 k-points): 35 s on 4 vCPUs (AMD EPYC).", "Together these used 4.0 vCPU-minutes."]}}